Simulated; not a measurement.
{"material": "amorphous SiO₂/largely crystalline HfO₂ with an oxide layer of 75% P and 25% Po", "family": "dipole layers between amorphous silica and largely crystalline hafnia", "design": {"dopant": "P", "codopant": "Po", "share": 25}, "added_cations_1e14_per_cm2": {"P": 5.44, "Po": 1.81}, "method": "Learned potentials made this structure. NEP89 quenched the two films, and PET-MAD relaxed them, and then, with every mass set to 25 u, melted the middle of the stack at 5000 K, held it at 3200 K for 4.5 ps, cooled it to 1400 K in 9 ps and then to 100 K, and relaxed it. r²SCAN at 500 eV (PAW, Γ point, dipole correction) then relaxed it for up to 12 steps, towards 0.12 eV/Å. Atoms tagged 0 stayed where the potentials put them, and those tagged 2 moved as one body. The undoped stacks' and crystalline oxides' values were calculated beforehand in the DFT code, with the same PAW files. A threshold shift is the vacuum step of a blank, which is the same stack with a layer of HfO₂, less this stack's. In trials with P alone, no chain of bonds joined the silica to the hafnia in 3 of 16 cells. The shift of such a cell is that of two separate faces with the oxide between them, and not of a bonded gate stack.", "check_against_measurements": "This method missed its check: for six elements, differences between mean shifts were 0.32 V off, where 0.25 was allowed and predicting no change gives 0.44. That supports a large change's direction, and not its size. The other quantities are unchecked. No measured shift was compared for P. No measured shift was compared for Po.", "limits": "There is no silicon channel, gate metal or fixed charge, and the layer was put at the interface by hand. The potentials have no explicit long-range electrostatics. PET-MAD's energies favour large dipoles more than r²SCAN's do, so it probably exaggerates differences between layers. The slab's free faces can set its gap. The melt's height is fixed by an assumed volume for each oxide, which the added thickness mostly repeats.", "note": "This is one small glass. Its step scatters from glass to glass by 0.6 to 1.2 V, depending on the layer, so only the mean of many is a prediction. A state's shares are as the DFT code divides it among the atoms, and another division would give other shares.", "zero_of_the_shifts": "The blank only adds HfO₂ to HfO₂, which should shift nothing, yet its vacuum step lies 0.26 ± 0.05 V from that of the stack with no layer, for an unknown cause. So the zero of these shifts is unsure by about that much, and those from the blank were mostly more negative than the measured ones.", "threshold_shift_of_all_cells_V": {"mean": -1.216, "standard_error": 0.086, "cells": 121, "mean_from_the_stack_with_no_layer": -0.967}, "r2SCAN": {"vacuum_step_hafnia_less_silica_eV": -0.104, "slab_gap_eV": 2.56, "highest_filled_state_shares": {"Si": 0.0, "O": 0.96, "Hf": 0.04, "Po": 0.0, "P": 0.0}, "lowest_empty_state_shares": {"Si": 0.01, "O": 0.46, "Hf": 0.03, "Po": 0.49, "P": 0.02}, "threshold_shift_V": -1.163, "largest_force_left_eV_per_angstrom": 0.23, "dopants": {"P": {"effective_coordination_number": 3.94, "oxygen_bond_angstrom": 1.537, "share_of_its_oxygens_on_Si": 0.04, "share_of_its_oxygens_on_Hf": 0.87}, "Po": {"effective_coordination_number": 3.16, "oxygen_bond_angstrom": 2.036, "share_of_its_oxygens_on_Si": 0.0, "share_of_its_oxygens_on_Hf": 0.86}}, "Si_O_Si_bridges": 46, "oxygens_on_one_Si": 4, "O_O_bonds": 0}, "structure_from_the_learned_potentials": {"cell_angstrom": [10.5, 10.5, 30.0], "elements": "Si O Si O O O O O O Si O O Si O O O Si O O O Si O O O Si O O O O O Si O Si Si Si Si Si Si O O O O O Si Si O O O Si O O Si O Si Si O O Si O Si O O O O Si O O O O O Si O O O O Hf O O O O Hf O O Hf O Hf Hf O O O O O Hf O Hf O Hf O Hf Hf Hf O Hf O Hf O Hf O Hf O O Hf O O Hf O Hf O O O O O O Hf Hf Hf Hf O O O O Hf O O O O O O O O O Hf O O Po O Po P O O O P O O O O P O O O O P O O O O O O P O P", "tags": "110101100111101110000000111110101111000111001001001010011001101110010001122221121222121211112112111212122211222112112211121112211222222211112212111111111111111111111111111", "positions_angstrom": [[8.887, 3.249, 11.25], [6.961, 1.654, 15.027], [9.562, 9.841, 6.469], [10.209, 7.134, 11.552], [8.583, 8.67, 5.861], [10.324, 2.833, 11.887], [1.999, 1.477, 12.022], [3.155, 3.699, 8.024], [9.185, 4.072, 5.764], [3.54, 5.194, 11.475], [2.515, 10.471, 10.002], [0.54, 9.702, 11.549], [7.882, 8.257, 9.627], [2.905, 9.26, 7.756], [4.044, 8.354, 10.107], [5.908, 2.9, 10.21], [2.758, 9.013, 9.33], [1.441, 1.63, 7.459], [7.373, 2.01, 5.943], [2.531, 6.176, 7.474], [7.741, 3.559, 6.395], [5.068, 5.57, 7.753], [2.299, 7.861, 5.533], [6.284, 1.317, 8.215], [2.01, 10.429, 11.552], [1.37, 2.894, 9.776], [9.452, 8.684, 9.589], [5.018, 4.601, 11.937], [6.755, 0.286, 12.658], [8.574, 0.166, 7.486], [6.914, 9.266, 12.166], [7.752, 3.458, 8.05], [4.019, 8.209, 11.746], [7.07, 2.447, 9.146], [5.949, 3.239, 11.813], [6.052, 1.14, 13.823], [7.122, 0.737, 6.958], [2.515, 6.272, 5.856], [0.587, 4.054, 7.479], [3.04, 9.396, 12.319], [5.277, 2.27, 12.929], [3.503, 5.468, 9.892], [2.121, 0.061, 5.555], [1.067, 1.28, 5.89], [8.847, 6.205, 11.509], [4.037, 5.784, 5.379], [10.129, 0.573, 5.556], [1.491, 8.063, 9.743], [3.575, 5.255, 8.308], [0.416, 9.106, 6.98], [7.538, 3.348, 12.186], [7.108, 8.424, 6.56], [8.343, 6.081, 13.067], [5.492, 5.781, 6.193], [1.964, 9.177, 6.43], [7.113, 9.355, 10.542], [5.513, 8.387, 12.379], [1.657, 3.068, 8.196], [7.347, 8.009, 8.119], [1.388, 2.865, 11.397], [7.76, 6.886, 10.506], [6.373, 9.893, 6.4], [3.5, 6.691, 12.156], [2.339, 4.142, 11.874], [0.167, 8.406, 10.622], [0.985, 2.749, 5.181], [1.237, 5.369, 5.308], [8.41, 2.207, 10.08], [6.233, 7.219, 5.927], [6.572, 4.59, 5.867], [0.334, 4.105, 5.878], [8.09, 8.647, 13.057], [10.472, 9.12, 14.808], [2.326, 8.226, 22.998], [0.563, 3.292, 24.813], [4.075, 7.112, 23.285], [5.821, 5.705, 22.799], [9.528, 8.562, 19.649], [9.041, 2.89, 17.746], [7.579, 0.485, 24.75], [2.278, 5.636, 20.66], [4.071, 3.296, 24.812], [0.57, 0.483, 24.756], [4.069, 1.861, 23.287], [9.668, 3.152, 15.247], [0.575, 7.109, 23.292], [7.904, 3.143, 15.962], [7.567, 3.295, 24.809], [3.971, 1.957, 21.144], [6.015, 4.17, 20.298], [0.852, 4.067, 20.666], [0.267, 1.628, 21.164], [9.318, 4.445, 24.386], [9.157, 4.786, 10.801], [2.057, 2.363, 20.388], [2.314, 0.448, 22.801], [9.834, 10.192, 20.896], [0.623, 6.908, 20.933], [9.65, 2.973, 19.796], [2.317, 4.444, 24.386], [1.063, 8.363, 19.032], [5.819, 2.976, 22.991], [0.294, 2.473, 16.77], [4.068, 5.736, 24.753], [0.565, 1.858, 23.284], [4.082, 8.544, 24.813], [9.025, 7.613, 14.534], [1.158, 9.781, 20.373], [5.82, 4.446, 24.38], [7.575, 8.545, 24.811], [5.826, 8.228, 22.99], [4.913, 2.763, 19.585], [6.828, 4.219, 14.592], [9.318, 5.705, 22.806], [9.188, 6.5, 20.152], [2.806, 9.444, 18.072], [9.328, 9.697, 24.382], [9.329, 8.226, 22.998], [4.102, 6.576, 21.153], [4.386, 0.412, 16.88], [7.571, 6.869, 18.75], [0.58, 8.541, 24.819], [7.55, 6.972, 21.218], [5.897, 6.076, 20.463], [3.821, 7.377, 17.528], [7.57, 1.861, 23.28], [5.828, 9.694, 24.382], [7.764, 2.073, 21.072], [2.608, 7.027, 19.132], [5.823, 0.452, 22.799], [7.566, 5.737, 24.758], [7.575, 7.112, 23.286], [4.072, 0.485, 24.755], [2.316, 2.973, 23.001], [9.324, 0.451, 22.795], [2.312, 5.7, 22.803], [0.091, 6.48, 18.196], [5.316, 8.345, 18.505], [7.485, 10.014, 20.719], [6.437, 9.657, 16.268], [0.569, 5.734, 24.763], [2.327, 9.694, 24.387], [8.744, 4.662, 19.893], [9.317, 2.979, 22.993], [6.174, 5.985, 14.16], [4.995, 5.803, 18.44], [7.29, 8.793, 18.224], [0.693, 5.973, 16.824], [8.755, 8.766, 16.362], [9.812, 0.633, 16.27], [4.759, 3.472, 17.561], [5.431, 4.818, 17.294], [0.959, 4.467, 16.9], [10.239, 6.328, 15.665], [4.846, 5.69, 16.106], [3.27, 1.315, 18.846], [2.986, 0.418, 17.637], [2.04, 6.71, 16.623], [7.312, 7.021, 15.402], [1.971, 1.038, 16.706], [0.823, 2.335, 18.756], [7.49, 0.906, 20.105], [3.213, 4.006, 19.832], [0.469, 9.214, 17.323], [6.346, 1.236, 19.163], [8.922, 0.87, 19.389], [6.92, 4.59, 17.182], [4.184, 8.599, 15.836], [10.059, 9.645, 16.193], [4.923, 0.105, 14.496], [5.012, 9.872, 15.86]]}, "structure_after_r2SCAN": {"cell_angstrom": [10.5, 10.5, 30.0], "elements": "Si O Si O O O O O O Si O O Si O O O Si O O O Si O O O Si O O O O O Si O Si Si Si Si Si Si O O O O O Si Si O O O Si O O Si O Si Si O O Si O Si O O O O Si O O O O O Si O O O O Hf O O O O Hf O O Hf O Hf Hf O O O O O Hf O Hf O Hf O Hf Hf Hf O Hf O Hf O Hf O Hf O O Hf O O Hf O Hf O O O O O O Hf Hf Hf Hf O O O O Hf O O O O O O O O O Hf O O Po O Po P O O O P O O O O P O O O O P O O O O O O P O P", "tags": "110101100111101110000000111110101111000111001001001010011001101110010001122221121222121211112112111212122211222112112211121112211222222211112212111111111111111111111111111", "positions_angstrom": [[8.809, 3.292, 11.245], [6.552, 1.809, 14.885], [9.562, 9.841, 6.469], [10.204, 7.15, 11.413], [8.583, 8.67, 5.861], [10.255, 2.889, 11.878], [1.918, 1.525, 12.026], [3.155, 3.699, 8.024], [9.185, 4.072, 5.764], [3.428, 5.252, 11.439], [2.459, 10.532, 9.992], [0.45, 9.774, 11.511], [7.803, 8.303, 9.632], [2.905, 9.26, 7.756], [3.945, 8.378, 10.101], [5.87, 3.058, 10.127], [2.689, 9.073, 9.32], [1.441, 1.63, 7.459], [7.373, 2.01, 5.943], [2.531, 6.176, 7.474], [7.741, 3.559, 6.395], [5.068, 5.57, 7.753], [2.299, 7.861, 5.533], [6.284, 1.317, 8.215], [1.915, 10.488, 11.53], [1.336, 2.91, 9.77], [9.337, 8.829, 9.609], [4.939, 4.75, 11.87], [6.501, 0.31, 12.599], [8.574, 0.166, 7.486], [6.731, 9.314, 12.075], [7.752, 3.458, 8.05], [3.873, 8.243, 11.725], [7.035, 2.475, 9.138], [5.871, 3.384, 11.738], [5.72, 1.226, 13.66], [7.122, 0.737, 6.958], [2.515, 6.272, 5.856], [0.587, 4.054, 7.479], [2.915, 9.429, 12.296], [5.064, 2.357, 12.692], [3.412, 5.525, 9.866], [2.121, 0.061, 5.555], [1.067, 1.28, 5.89], [8.84, 6.227, 11.442], [4.037, 5.784, 5.379], [10.129, 0.573, 5.556], [1.39, 8.16, 9.672], [3.575, 5.255, 8.308], [0.416, 9.106, 6.98], [7.447, 3.411, 12.168], [7.108, 8.424, 6.56], [8.398, 6.096, 12.975], [5.492, 5.781, 6.193], [1.964, 9.177, 6.43], [6.899, 9.377, 10.451], [5.365, 8.386, 12.365], [1.657, 3.068, 8.196], [7.347, 8.009, 8.119], [1.313, 2.907, 11.388], [7.723, 6.926, 10.48], [6.373, 9.893, 6.4], [3.329, 6.737, 12.144], [2.26, 4.188, 11.86], [0.082, 8.487, 10.576], [0.985, 2.749, 5.181], [1.237, 5.369, 5.308], [8.333, 2.204, 10.11], [6.233, 7.219, 5.927], [6.572, 4.59, 5.867], [0.334, 4.105, 5.878], [7.958, 8.709, 12.869], [10.207, 9.075, 14.667], [1.712, 8.295, 22.76], [-0.051, 3.362, 24.575], [3.46, 7.182, 23.047], [5.206, 5.775, 22.561], [9.004, 8.698, 19.42], [8.553, 2.99, 17.442], [6.965, 0.555, 24.512], [1.66, 5.721, 20.414], [3.456, 3.366, 24.574], [-0.045, 0.553, 24.518], [3.454, 1.931, 23.049], [9.242, 3.328, 14.994], [-0.04, 7.179, 23.054], [7.47, 3.366, 15.694], [6.952, 3.365, 24.571], [3.364, 1.998, 20.909], [5.472, 4.128, 20.129], [0.246, 4.145, 20.366], [-0.354, 1.744, 20.92], [8.703, 4.514, 24.148], [9.09, 4.797, 10.712], [1.464, 2.421, 20.14], [1.699, 0.518, 22.563], [9.26, 10.318, 20.66], [0.031, 7.006, 20.676], [9.08, 3.081, 19.51], [1.702, 4.514, 24.148], [0.547, 8.494, 18.862], [5.204, 3.046, 22.753], [-0.164, 2.56, 16.497], [3.453, 5.806, 24.515], [-0.05, 1.928, 23.046], [3.467, 8.614, 24.575], [8.709, 7.582, 14.371], [0.613, 9.949, 20.154], [5.206, 4.516, 24.142], [6.96, 8.614, 24.573], [5.211, 8.298, 22.752], [4.323, 2.798, 19.378], [6.318, 4.443, 14.359], [8.704, 5.774, 22.568], [8.594, 6.606, 19.813], [2.332, 9.536, 17.794], [8.714, 9.767, 24.144], [8.714, 8.296, 22.76], [3.47, 6.629, 20.958], [3.934, 0.502, 16.641], [7.332, 7.049, 18.224], [-0.035, 8.611, 24.581], [6.928, 7.025, 20.895], [5.263, 6.0, 20.448], [3.359, 7.559, 17.382], [6.956, 1.93, 23.042], [5.213, 9.764, 24.144], [7.194, 2.138, 20.826], [2.132, 7.2, 18.952], [5.208, 0.522, 22.561], [6.952, 5.807, 24.52], [6.96, 7.182, 23.048], [3.457, 0.555, 24.517], [1.702, 3.042, 22.763], [8.709, 0.521, 22.557], [1.697, 5.77, 22.565], [-0.273, 6.518, 18.034], [4.951, 8.498, 18.122], [6.924, 10.099, 20.44], [6.006, 9.787, 15.958], [-0.046, 5.803, 24.525], [1.712, 9.764, 24.149], [8.151, 4.762, 19.572], [8.703, 3.049, 22.755], [5.508, 6.183, 14.214], [4.551, 5.943, 18.358], [6.922, 8.952, 17.882], [0.33, 6.013, 16.67], [8.333, 8.93, 16.079], [9.442, 0.734, 15.852], [4.21, 3.642, 17.401], [4.947, 4.954, 17.216], [0.601, 4.507, 16.737], [9.84, 6.332, 15.546], [4.356, 5.871, 16.032], [2.741, 1.39, 18.587], [2.517, 0.512, 17.36], [1.652, 6.77, 16.422], [6.899, 7.133, 15.184], [1.535, 1.135, 16.404], [0.266, 2.356, 18.497], [6.921, 0.993, 19.841], [2.637, 4.075, 19.643], [-0.054, 9.418, 17.193], [5.777, 1.323, 18.902], [8.341, 0.973, 19.102], [6.414, 4.706, 17.014], [3.749, 8.704, 15.557], [9.672, 9.745, 15.932], [4.489, 0.274, 14.264], [4.567, 9.982, 15.6]]}, "run_times": ["melt and quench of 2 cells with the learned potential PET-MAD, 64 runs (171 atoms): 2,550 to 6,141 s each on 4 vCPUs (AMD EPYC, Intel Xeon).", "r²SCAN relaxation, 126 runs (171 atoms): 370 to 3,231 s each on 16 vCPUs (AMD EPYC, Intel Xeon).", "HSE06 single point, 4 runs (171 atoms): 713 to 1,000 s each on 16 vCPUs (AMD EPYC)."]}